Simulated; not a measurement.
{"formula": "Al", "space_group": "Fm-3m", "property": "the elastic constants, and the bulk, shear and Young's moduli, in a hybrid", "method": {"name": "small strains in a hybrid, starting from the crystal as relaxed in PBE0", "program": "dft", "run_in": "PBE0", "as_run": ["The DFT code strained the relaxed crystal in PBE0. Its stresses are corrected for a coarse k-mesh by runs of r²SCAN. r²SCAN has next to no gap there, so that correction is rough. With unscreened exchange a metal's shear constants may be further off."], "in_general": "The crystal is strained slightly along each independent direction, in the hybrid that relaxed it and its own magnetic order. Each cell's atoms are relaxed on a coarse k-mesh, and r²SCAN's change of stress on a fine one corrects for that, except in a magnetic or correlated insulator, or where a strain nearly closes r²SCAN's gap. The moduli are Hill's means at 0 K. The DFT code relaxes the crystal and each strained cell's atoms, and gives the stresses. Our own scripts combine them and fit the constants."}, "caution": "Some of these results are doubtful; see the notes after them.", "values": {"bulk_modulus_in_GPa": 84, "shear_modulus_in_GPa": 34, "Young's_modulus_in_GPa": 89}, "structure": {"cell": {"a": 4.012}, "sites": [["Al", "4a", 0, 0, 0]], "relaxed_in": "PBE0", "starting_structure": "a measured one from the Crystallography Open Database"}, "notes_on_the_results": {"notes": ["The DFT code strained the relaxed crystal in PBE0. Its stresses are corrected for a coarse k-mesh by runs of r²SCAN. r²SCAN has next to no gap there, so that correction is rough. With unscreened exchange a metal's shear constants may be further off.", "Elastic constants in GPa (atoms relaxed under strains of about 2%): C₁₁ = 135, C₁₂ = 58.9, C₄₄ = 31.2.", "A polycrystal, by Hill's mean: bulk modulus 84.1 GPa, shear modulus 33.7 GPa, Young's modulus 89.2 GPa, Poisson's ratio 0.32.", "With 4,096 k-points on the coarse mesh in place of 2,744, the bulk and shear moduli are 86.8 and 38.3 GPa, and single strains' stiffnesses move by up to 25%.", "Held at the hybrid's lattice and not its own, and with its atoms relaxed, r²SCAN gives a bulk modulus of 87.6 GPa and a shear modulus of 40.4 GPa."], "on_the_method": {"caveats": ["With 4,096 k-points on the coarse mesh in place of 2,744, the bulk and shear moduli are 86.8 and 38.3 GPa, and single strains' stiffnesses move by up to 25%."]}}, "run_times": {"this_calculation": ["r²SCAN relaxation in a fixed cell for the elastic constants (1 atom, 29×29×29 k-mesh, 1 step): 2 s on 4 vCPUs (AMD EPYC).", "r²SCAN relaxation in a fixed cell for the elastic constants, 2 runs (1 atom, 29×29×29 k-mesh, 1 step): 4 to 12 s each on 16 vCPUs (AMD EPYC).", "PBE0 relaxation in a fixed cell for the elastic constants, 2 runs (1 atom, 14×14×14 k-mesh, 1 step): 12 to 13 s each on 16 vCPUs (AMD EPYC).", "r²SCAN single point for the elastic constants, 6 runs (1 atom): from 2 s (14×14×14 k-mesh) to 7 s (29×29×29 k-mesh) on 4 vCPUs, summing to 26 s.", "PBE0 single point for the elastic constants, 2 runs (1 atom, 16×16×16 k-mesh): 19 to 24 s each on 16 vCPUs (AMD EPYC).", "Together these used 24 vCPU-minutes."]}}